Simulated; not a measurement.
{"series": "on α-cristobalite SiO₂(101) with 4.9 single silanols per nm²: first WF₆ binds at O–H and loses F as HF; and in this step HY replaces the grafted group's F with Y, releasing HF", "what_changes": "the molecule HY", "about": "These values are gathered from the members' own records, and the series may have further members that aren't given here. A pair of members is compared in the methods that have both. The methods disagree on it if two put it in opposite orders, each by more than any stated margin, and it's otherwise too close to tell if one is within that margin. Signs are counted likewise. A percentage is null where the mean size is within the margin. Agreement between methods doesn't show that they're right.", "quantities": [{"quantity": "the barrier from the lowest earlier minimum on the surface to the saddle, in eV", "methods_and_checks": ["Plane-wave PAW DFT on slabs in VASP 6.6.1, with no zero-point terms. A learned potential proposed the structures, r²SCAN+rVV10 converged them, and any other method is a single point on those. This sort of step missed our check against measurements. Against 4 measured apparent activation energies, of silanes with silica's OH and of water with Al–CH₃, with zero-point terms added, r²SCAN+rVV10 was off by 0.27 eV on average (31% of their mean size), and too low in 2. On the same structures the error was 0.26 eV (30%) in HSE06-D3(BJ), 0.28 eV (33%) in rev-vdW-DF2, 0.48 eV (56%) in RPBE. Of 5 differences over 0.3 eV between those cases, r²SCAN+rVV10 had the right sign in 3, and was off by 0.45 eV (55%) on average. One reference was measured in supercritical CO₂, and one is our slope through two measured rates. No barrier of a metal precursor, or on a nitride, was checked. As a rough test of energies, one molecule's ligand exchanges in r²SCAN+rVV10 released this share of a whole cycle's measured heat, which includes the film's condensation: 72% for Al₂O₃. These checks, and any counts of repeated searches, are from calculations in our DFT code, another code. On our DFT code's structures for 81 cases, VASP's barriers and energies differed from that code's by a mean 0.016 eV in r²SCAN+rVV10 (1.4% of their mean size), by 0.009 eV or less in HSE06-D3(BJ) and RPBE (under 1%), and by 0.031 eV in rev-vdW-DF2 (3%). In the 38 quickest of 64 cases that were repeated whole, r²SCAN+rVV10's values differed by a median 0.013 eV (1%). But three of those searches ended with another path or site, and had values up to fourfold, or 1.5 eV, apart. RPBE has no dispersion term, so can put a state that dispersion binds, as it does a large adsorbed molecule, far too high. The methods' agreement is therefore also counted without it. A value “on a cluster” is a hybrid's on the slab, corrected to the named method on a cluster that is cut from it, and so isn't independent of that hybrid's."], "members": [{"member": "AcOH", "note": "Its own record lists a doubt.", "r²SCAN+rVV10": 1.04, "HSE06-D3(BJ)": 1.17, "rev-vdW-DF2": 1.08, "RPBE": 1.34, "ωB97M-V on a cluster": 1.19}, {"member": "HCOOH", "note": "Its own record lists a doubt.", "r²SCAN+rVV10": 1.06, "HSE06-D3(BJ)": 1.13, "rev-vdW-DF2": 1.1, "RPBE": 1.35, "ωB97M-V on a cluster": 1.15}, {"member": "H₂S", "note": "Its own record lists a doubt.", "r²SCAN+rVV10": 0.95, "HSE06-D3(BJ)": 1.09, "rev-vdW-DF2": 1.0, "RPBE": 1.37, "ωB97M-V on a cluster": 1.23}, {"member": "H₂Se", "note": "Its own record lists a doubt.", "r²SCAN+rVV10": 0.89, "HSE06-D3(BJ)": 1.01, "rev-vdW-DF2": 0.93, "RPBE": 1.27, "ωB97M-V on a cluster": 1.16}, {"member": "MeNH₂", "note": "Its value was withheld."}, {"member": "MeOH", "r²SCAN+rVV10": 0.85, "HSE06-D3(BJ)": 1.12, "rev-vdW-DF2": 0.96, "RPBE": 1.55, "ωB97M-V on a cluster": 1.11}, {"member": "Me₂NNH₂", "r²SCAN+rVV10": 0.92, "HSE06-D3(BJ)": 1.21, "rev-vdW-DF2": 1.07, "RPBE": 1.91, "ωB97M-V on a cluster": 1.27}, {"member": "glycol", "r²SCAN+rVV10": 0.7, "HSE06-D3(BJ)": 0.99, "rev-vdW-DF2": 0.82, "RPBE": 1.52, "ωB97M-V on a cluster": 0.92}, {"member": "iPrOH", "r²SCAN+rVV10": 0.93, "HSE06-D3(BJ)": 1.13, "rev-vdW-DF2": 0.99, "RPBE": 1.46, "ωB97M-V on a cluster": 1.11}, {"member": "tBuOH", "note": "Its own record lists a doubt.", "r²SCAN+rVV10": 1.06, "HSE06-D3(BJ)": 1.26, "rev-vdW-DF2": 1.1, "RPBE": 1.56, "ωB97M-V on a cluster": 1.25}], "agreement": {"margin": 0.03, "all methods but RPBE and ωB97M-V on a cluster": {"on_each_member's_sign": {"agree": 9, "disagree": 0}, "on_each_pair's_order": {"agree": 20, "disagree": 3, "too_close_to_tell": 13}}, "all methods": {"on_each_member's_sign": {"agree": 9, "disagree": 0}, "on_each_pair's_order": {"agree": 6, "disagree": 19, "too_close_to_tell": 11}}, "HSE06-D3(BJ) against r²SCAN+rVV10": {"on_each_member's_sign": {"agree": 9, "disagree": 0}, "on_each_pair's_order": {"agree": 21, "disagree": 3, "too_close_to_tell": 12}, "mean_difference": 0.19, "mean_absolute_difference_as_percent_of_the_mean_size": 20.4, "mean_absolute_difference_in_changes_between_members_as_percent_of_their_mean_size": 72.1}, "rev-vdW-DF2 against r²SCAN+rVV10": {"on_each_member's_sign": {"agree": 9, "disagree": 0}, "on_each_pair's_order": {"agree": 24, "disagree": 0, "too_close_to_tell": 12}, "mean_difference": 0.0722, "mean_absolute_difference_as_percent_of_the_mean_size": 7.7, "mean_absolute_difference_in_changes_between_members_as_percent_of_their_mean_size": 35.0}, "RPBE against r²SCAN+rVV10": {"on_each_member's_sign": {"agree": 9, "disagree": 0}, "on_each_pair's_order": {"agree": 10, "disagree": 15, "too_close_to_tell": 11}, "mean_difference": 0.548, "mean_absolute_difference_as_percent_of_the_mean_size": 58.7, "mean_absolute_difference_in_changes_between_members_as_percent_of_their_mean_size": 212.9}, "ωB97M-V on a cluster against r²SCAN+rVV10": {"on_each_member's_sign": {"agree": 9, "disagree": 0}, "on_each_pair's_order": {"agree": 19, "disagree": 5, "too_close_to_tell": 12}, "mean_difference": 0.221, "mean_absolute_difference_as_percent_of_the_mean_size": 23.7, "mean_absolute_difference_in_changes_between_members_as_percent_of_their_mean_size": 70.0}}}, {"quantity": "the largest rise on the whole way from the reactants to the products, any desorption included, in eV", "methods_and_checks": ["Plane-wave PAW DFT on slabs in VASP 6.6.1, with no zero-point terms. A learned potential proposed the structures, r²SCAN+rVV10 converged them, and any other method is a single point on those. This sort of step missed our check against measurements. Against 4 measured apparent activation energies, of silanes with silica's OH and of water with Al–CH₃, with zero-point terms added, r²SCAN+rVV10 was off by 0.27 eV on average (31% of their mean size), and too low in 2. On the same structures the error was 0.26 eV (30%) in HSE06-D3(BJ), 0.28 eV (33%) in rev-vdW-DF2, 0.48 eV (56%) in RPBE. Of 5 differences over 0.3 eV between those cases, r²SCAN+rVV10 had the right sign in 3, and was off by 0.45 eV (55%) on average. One reference was measured in supercritical CO₂, and one is our slope through two measured rates. No barrier of a metal precursor, or on a nitride, was checked. As a rough test of energies, one molecule's ligand exchanges in r²SCAN+rVV10 released this share of a whole cycle's measured heat, which includes the film's condensation: 72% for Al₂O₃. These checks, and any counts of repeated searches, are from calculations in our DFT code, another code. On our DFT code's structures for 81 cases, VASP's barriers and energies differed from that code's by a mean 0.016 eV in r²SCAN+rVV10 (1.4% of their mean size), by 0.009 eV or less in HSE06-D3(BJ) and RPBE (under 1%), and by 0.031 eV in rev-vdW-DF2 (3%). In the 38 quickest of 64 cases that were repeated whole, r²SCAN+rVV10's values differed by a median 0.013 eV (1%). But three of those searches ended with another path or site, and had values up to fourfold, or 1.5 eV, apart. RPBE has no dispersion term, so can put a state that dispersion binds, as it does a large adsorbed molecule, far too high. The methods' agreement is therefore also counted without it. A value “on a cluster” is a hybrid's on the slab, corrected to the named method on a cluster that is cut from it, and so isn't independent of that hybrid's."], "members": [{"member": "AcOH", "note": "Its own record lists a doubt.", "r²SCAN+rVV10": 1.19, "HSE06-D3(BJ)": 1.17, "rev-vdW-DF2": 1.1, "RPBE": 1.34, "ωB97M-V on a cluster": 1.19}, {"member": "HCOOH", "note": "Its own record lists a doubt.", "r²SCAN+rVV10": 1.24, "HSE06-D3(BJ)": 1.15, "rev-vdW-DF2": 1.15, "RPBE": 1.35, "ωB97M-V on a cluster": 1.21}, {"member": "H₂S", "note": "Its own record lists a doubt.", "r²SCAN+rVV10": 1.09, "HSE06-D3(BJ)": 1.09, "rev-vdW-DF2": 1.0, "RPBE": 1.39, "ωB97M-V on a cluster": 1.23}, {"member": "H₂Se", "note": "Its own record lists a doubt.", "r²SCAN+rVV10": 1.08, "HSE06-D3(BJ)": 1.01, "rev-vdW-DF2": 0.96, "RPBE": 1.31, "ωB97M-V on a cluster": 1.16}, {"member": "MeNH₂", "note": "Its value was withheld."}, {"member": "MeOH", "r²SCAN+rVV10": 0.85, "HSE06-D3(BJ)": 1.12, "rev-vdW-DF2": 0.96, "RPBE": 1.55, "ωB97M-V on a cluster": 1.11}, {"member": "Me₂NNH₂", "r²SCAN+rVV10": 0.92, "HSE06-D3(BJ)": 1.21, "rev-vdW-DF2": 1.07, "RPBE": 1.91, "ωB97M-V on a cluster": 1.27}, {"member": "glycol", "r²SCAN+rVV10": 0.7, "HSE06-D3(BJ)": 0.99, "rev-vdW-DF2": 0.82, "RPBE": 1.52, "ωB97M-V on a cluster": 0.92}, {"member": "iPrOH", "r²SCAN+rVV10": 0.93, "HSE06-D3(BJ)": 1.13, "rev-vdW-DF2": 0.99, "RPBE": 1.46, "ωB97M-V on a cluster": 1.11}, {"member": "tBuOH", "note": "Its own record lists a doubt.", "r²SCAN+rVV10": 1.06, "HSE06-D3(BJ)": 1.26, "rev-vdW-DF2": 1.1, "RPBE": 1.56, "ωB97M-V on a cluster": 1.25}], "agreement": {"margin": 0.03, "all methods but RPBE and ωB97M-V on a cluster": {"on_each_member's_sign": {"agree": 9, "disagree": 0}, "on_each_pair's_order": {"agree": 16, "disagree": 9, "too_close_to_tell": 11}}, "all methods": {"on_each_member's_sign": {"agree": 9, "disagree": 0}, "on_each_pair's_order": {"agree": 5, "disagree": 23, "too_close_to_tell": 8}}, "HSE06-D3(BJ) against r²SCAN+rVV10": {"on_each_member's_sign": {"agree": 9, "disagree": 0}, "on_each_pair's_order": {"agree": 17, "disagree": 9, "too_close_to_tell": 10}, "mean_difference": 0.119, "mean_absolute_difference_as_percent_of_the_mean_size": 15.8, "mean_absolute_difference_in_changes_between_members_as_percent_of_their_mean_size": 92.1}, "rev-vdW-DF2 against r²SCAN+rVV10": {"on_each_member's_sign": {"agree": 9, "disagree": 0}, "on_each_pair's_order": {"agree": 23, "disagree": 2, "too_close_to_tell": 11}, "mean_difference": 0.01, "mean_absolute_difference_as_percent_of_the_mean_size": 9.6, "mean_absolute_difference_in_changes_between_members_as_percent_of_their_mean_size": 61.6}, "RPBE against r²SCAN+rVV10": {"on_each_member's_sign": {"agree": 9, "disagree": 0}, "on_each_pair's_order": {"agree": 5, "disagree": 23, "too_close_to_tell": 8}, "mean_difference": 0.481, "mean_absolute_difference_as_percent_of_the_mean_size": 47.8, "mean_absolute_difference_in_changes_between_members_as_percent_of_their_mean_size": 182.6}, "ωB97M-V on a cluster against r²SCAN+rVV10": {"on_each_member's_sign": {"agree": 9, "disagree": 0}, "on_each_pair's_order": {"agree": 20, "disagree": 7, "too_close_to_tell": 9}, "mean_difference": 0.154, "mean_absolute_difference_as_percent_of_the_mean_size": 16.0, "mean_absolute_difference_in_changes_between_members_as_percent_of_their_mean_size": 71.7}}}, {"quantity": "the saddle's energy from the gas, in eV", "methods_and_checks": ["Plane-wave PAW DFT on slabs in VASP 6.6.1, with no zero-point terms. A learned potential proposed the structures, r²SCAN+rVV10 converged them, and any other method is a single point on those. This sort of step missed our check against measurements. Against 4 measured apparent activation energies, of silanes with silica's OH and of water with Al–CH₃, with zero-point terms added, r²SCAN+rVV10 was off by 0.27 eV on average (31% of their mean size), and too low in 2. On the same structures the error was 0.26 eV (30%) in HSE06-D3(BJ), 0.28 eV (33%) in rev-vdW-DF2, 0.48 eV (56%) in RPBE. Of 5 differences over 0.3 eV between those cases, r²SCAN+rVV10 had the right sign in 3, and was off by 0.45 eV (55%) on average. One reference was measured in supercritical CO₂, and one is our slope through two measured rates. No barrier of a metal precursor, or on a nitride, was checked. As a rough test of energies, one molecule's ligand exchanges in r²SCAN+rVV10 released this share of a whole cycle's measured heat, which includes the film's condensation: 72% for Al₂O₃. These checks, and any counts of repeated searches, are from calculations in our DFT code, another code. On our DFT code's structures for 81 cases, VASP's barriers and energies differed from that code's by a mean 0.016 eV in r²SCAN+rVV10 (1.4% of their mean size), by 0.009 eV or less in HSE06-D3(BJ) and RPBE (under 1%), and by 0.031 eV in rev-vdW-DF2 (3%). In the 38 quickest of 64 cases that were repeated whole, r²SCAN+rVV10's values differed by a median 0.013 eV (1%). But three of those searches ended with another path or site, and had values up to fourfold, or 1.5 eV, apart. RPBE has no dispersion term, so can put a state that dispersion binds, as it does a large adsorbed molecule, far too high. The methods' agreement is therefore also counted without it. A value “on a cluster” is a hybrid's on the slab, corrected to the named method on a cluster that is cut from it, and so isn't independent of that hybrid's."], "members": [{"member": "AcOH", "note": "Its own record lists a doubt.", "r²SCAN+rVV10": 0.07, "HSE06-D3(BJ)": 0.21, "rev-vdW-DF2": 0.18, "RPBE": 1.09, "ωB97M-V on a cluster": 0.24}, {"member": "HCOOH", "note": "Its own record lists a doubt.", "r²SCAN+rVV10": 0.22, "HSE06-D3(BJ)": 0.3, "rev-vdW-DF2": 0.32, "RPBE": 1.02, "ωB97M-V on a cluster": 0.32}, {"member": "H₂S", "note": "Its own record lists a doubt.", "r²SCAN+rVV10": 0.53, "HSE06-D3(BJ)": 0.65, "rev-vdW-DF2": 0.61, "RPBE": 1.39, "ωB97M-V on a cluster": 0.83}, {"member": "H₂Se", "note": "Its own record lists a doubt.", "r²SCAN+rVV10": 0.48, "HSE06-D3(BJ)": 0.55, "rev-vdW-DF2": 0.53, "RPBE": 1.31, "ωB97M-V on a cluster": 0.74}, {"member": "MeNH₂", "note": "Its own record lists a doubt.", "r²SCAN+rVV10": -0.1, "HSE06-D3(BJ)": -0.05, "rev-vdW-DF2": 0.01, "RPBE": 0.5, "ωB97M-V on a cluster": -0.05}, {"member": "MeOH", "r²SCAN+rVV10": 0.01, "HSE06-D3(BJ)": 0.29, "rev-vdW-DF2": 0.16, "RPBE": 1.14, "ωB97M-V on a cluster": 0.28}, {"member": "Me₂NNH₂", "r²SCAN+rVV10": -0.21, "HSE06-D3(BJ)": 0.06, "rev-vdW-DF2": -0.05, "RPBE": 1.42, "ωB97M-V on a cluster": 0.12}, {"member": "glycol", "r²SCAN+rVV10": -0.4, "HSE06-D3(BJ)": -0.1, "rev-vdW-DF2": -0.2, "RPBE": 1.09, "ωB97M-V on a cluster": -0.15}, {"member": "iPrOH", "r²SCAN+rVV10": -0.02, "HSE06-D3(BJ)": 0.18, "rev-vdW-DF2": 0.1, "RPBE": 1.1, "ωB97M-V on a cluster": 0.16}, {"member": "tBuOH", "note": "Its own record lists a doubt.", "r²SCAN+rVV10": 0.05, "HSE06-D3(BJ)": 0.26, "rev-vdW-DF2": 0.16, "RPBE": 1.33, "ωB97M-V on a cluster": 0.25}], "agreement": {"margin": 0.03, "all methods but RPBE and ωB97M-V on a cluster": {"on_each_member's_sign": {"agree": 6, "disagree": 1, "too_close_to_tell": 3}, "on_each_pair's_order": {"agree": 38, "disagree": 2, "too_close_to_tell": 5}}, "all methods": {"on_each_member's_sign": {"agree": 5, "disagree": 3, "too_close_to_tell": 2}, "on_each_pair's_order": {"agree": 23, "disagree": 14, "too_close_to_tell": 8}}, "HSE06-D3(BJ) against r²SCAN+rVV10": {"on_each_member's_sign": {"agree": 7, "disagree": 1, "too_close_to_tell": 2}, "on_each_pair's_order": {"agree": 38, "disagree": 2, "too_close_to_tell": 5}, "mean_difference": 0.172, "mean_absolute_difference_as_percent_of_the_mean_size": 82.3, "mean_absolute_difference_in_changes_between_members_as_percent_of_their_mean_size": 33.1}, "rev-vdW-DF2 against r²SCAN+rVV10": {"on_each_member's_sign": {"agree": 7, "disagree": 0, "too_close_to_tell": 3}, "on_each_pair's_order": {"agree": 41, "disagree": 0, "too_close_to_tell": 4}, "mean_difference": 0.119, "mean_absolute_difference_as_percent_of_the_mean_size": 56.9, "mean_absolute_difference_in_changes_between_members_as_percent_of_their_mean_size": 14.5}, "RPBE against r²SCAN+rVV10": {"on_each_member's_sign": {"agree": 5, "disagree": 3, "too_close_to_tell": 2}, "on_each_pair's_order": {"agree": 24, "disagree": 14, "too_close_to_tell": 7}, "mean_difference": 1.08, "mean_absolute_difference_as_percent_of_the_mean_size": 514.8, "mean_absolute_difference_in_changes_between_members_as_percent_of_their_mean_size": 114.2}, "ωB97M-V on a cluster against r²SCAN+rVV10": {"on_each_member's_sign": {"agree": 7, "disagree": 1, "too_close_to_tell": 2}, "on_each_pair's_order": {"agree": 40, "disagree": 2, "too_close_to_tell": 3}, "mean_difference": 0.211, "mean_absolute_difference_as_percent_of_the_mean_size": 101.0, "mean_absolute_difference_in_changes_between_members_as_percent_of_their_mean_size": 31.2}}}, {"quantity": "the adsorption energy, in eV", "methods_and_checks": ["Plane-wave PAW DFT on slabs in VASP 6.6.1, with no zero-point terms. A learned potential proposed the structures, r²SCAN+rVV10 converged them, and any other method is a single point on those. This sort of step missed our check against measurements. Against 4 measured apparent activation energies, of silanes with silica's OH and of water with Al–CH₃, with zero-point terms added, r²SCAN+rVV10 was off by 0.27 eV on average (31% of their mean size), and too low in 2. On the same structures the error was 0.26 eV (30%) in HSE06-D3(BJ), 0.28 eV (33%) in rev-vdW-DF2, 0.48 eV (56%) in RPBE. Of 5 differences over 0.3 eV between those cases, r²SCAN+rVV10 had the right sign in 3, and was off by 0.45 eV (55%) on average. One reference was measured in supercritical CO₂, and one is our slope through two measured rates. No barrier of a metal precursor, or on a nitride, was checked. As a rough test of energies, one molecule's ligand exchanges in r²SCAN+rVV10 released this share of a whole cycle's measured heat, which includes the film's condensation: 72% for Al₂O₃. These checks, and any counts of repeated searches, are from calculations in our DFT code, another code. On our DFT code's structures for 81 cases, VASP's barriers and energies differed from that code's by a mean 0.016 eV in r²SCAN+rVV10 (1.4% of their mean size), by 0.009 eV or less in HSE06-D3(BJ) and RPBE (under 1%), and by 0.031 eV in rev-vdW-DF2 (3%). In the 38 quickest of 64 cases that were repeated whole, r²SCAN+rVV10's values differed by a median 0.013 eV (1%). But three of those searches ended with another path or site, and had values up to fourfold, or 1.5 eV, apart. RPBE has no dispersion term, so can put a state that dispersion binds, as it does a large adsorbed molecule, far too high. The methods' agreement is therefore also counted without it. A value “on a cluster” is a hybrid's on the slab, corrected to the named method on a cluster that is cut from it, and so isn't independent of that hybrid's."], "members": [{"member": "AcOH", "note": "Its own record lists a doubt.", "r²SCAN+rVV10": -0.97, "HSE06-D3(BJ)": -0.96, "rev-vdW-DF2": -0.89, "RPBE": -0.25, "ωB97M-V on a cluster": -0.95}, {"member": "HCOOH", "note": "Its own record lists a doubt.", "r²SCAN+rVV10": -0.85, "HSE06-D3(BJ)": -0.83, "rev-vdW-DF2": -0.78, "RPBE": -0.33, "ωB97M-V on a cluster": -0.82}, {"member": "H₂S", "note": "Its own record lists a doubt.", "r²SCAN+rVV10": -0.42, "HSE06-D3(BJ)": -0.43, "rev-vdW-DF2": -0.39, "RPBE": 0.02, "ωB97M-V on a cluster": -0.4}, {"member": "H₂Se", "note": "Its own record lists a doubt.", "r²SCAN+rVV10": -0.41, "HSE06-D3(BJ)": -0.46, "rev-vdW-DF2": -0.39, "RPBE": 0.04, "ωB97M-V on a cluster": -0.42}, {"member": "MeNH₂", "note": "Its own record lists a doubt.", "r²SCAN+rVV10": -1.1, "HSE06-D3(BJ)": -0.95, "rev-vdW-DF2": -0.93, "RPBE": -0.04, "ωB97M-V on a cluster": -1.02}, {"member": "MeOH", "r²SCAN+rVV10": -0.84, "HSE06-D3(BJ)": -0.84, "rev-vdW-DF2": -0.8, "RPBE": -0.42, "ωB97M-V on a cluster": -0.83}, {"member": "Me₂NNH₂", "r²SCAN+rVV10": -1.14, "HSE06-D3(BJ)": -1.15, "rev-vdW-DF2": -1.11, "RPBE": -0.49, "ωB97M-V on a cluster": -1.16}, {"member": "glycol", "r²SCAN+rVV10": -1.1, "HSE06-D3(BJ)": -1.09, "rev-vdW-DF2": -1.03, "RPBE": -0.43, "ωB97M-V on a cluster": -1.07}, {"member": "iPrOH", "r²SCAN+rVV10": -0.95, "HSE06-D3(BJ)": -0.95, "rev-vdW-DF2": -0.9, "RPBE": -0.36, "ωB97M-V on a cluster": -0.95}, {"member": "tBuOH", "note": "Its own record lists a doubt.", "r²SCAN+rVV10": -1.01, "HSE06-D3(BJ)": -1.01, "rev-vdW-DF2": -0.94, "RPBE": -0.23, "ωB97M-V on a cluster": -1.0}], "agreement": {"margin": 0.03, "all methods but RPBE and ωB97M-V on a cluster": {"on_each_member's_sign": {"agree": 10, "disagree": 0}, "on_each_pair's_order": {"agree": 38, "disagree": 1, "too_close_to_tell": 6}}, "all methods": {"on_each_member's_sign": {"agree": 8, "disagree": 1, "too_close_to_tell": 1}, "on_each_pair's_order": {"agree": 27, "disagree": 11, "too_close_to_tell": 7}}, "HSE06-D3(BJ) against r²SCAN+rVV10": {"on_each_member's_sign": {"agree": 10, "disagree": 0}, "on_each_pair's_order": {"agree": 38, "disagree": 1, "too_close_to_tell": 6}, "mean_difference": 0.012, "mean_absolute_difference_as_percent_of_the_mean_size": 3.0, "mean_absolute_difference_in_changes_between_members_as_percent_of_their_mean_size": 16.3}, "rev-vdW-DF2 against r²SCAN+rVV10": {"on_each_member's_sign": {"agree": 10, "disagree": 0}, "on_each_pair's_order": {"agree": 39, "disagree": 0, "too_close_to_tell": 6}, "mean_difference": 0.063, "mean_absolute_difference_as_percent_of_the_mean_size": 7.2, "mean_absolute_difference_in_changes_between_members_as_percent_of_their_mean_size": 15.3}, "RPBE against r²SCAN+rVV10": {"on_each_member's_sign": {"agree": 8, "disagree": 1, "too_close_to_tell": 1}, "on_each_pair's_order": {"agree": 27, "disagree": 11, "too_close_to_tell": 7}, "mean_difference": 0.63, "mean_absolute_difference_as_percent_of_the_mean_size": 71.7, "mean_absolute_difference_in_changes_between_members_as_percent_of_their_mean_size": 76.2}, "ωB97M-V on a cluster against r²SCAN+rVV10": {"on_each_member's_sign": {"agree": 10, "disagree": 0}, "on_each_pair's_order": {"agree": 40, "disagree": 0, "too_close_to_tell": 5}, "mean_difference": 0.017, "mean_absolute_difference_as_percent_of_the_mean_size": 2.6, "mean_absolute_difference_in_changes_between_members_as_percent_of_their_mean_size": 10.4}}}, {"quantity": "the reaction energy, in eV", "methods_and_checks": ["Plane-wave PAW DFT on slabs in VASP 6.6.1, with no zero-point terms. A learned potential proposed the structures, r²SCAN+rVV10 converged them, and any other method is a single point on those. This sort of step missed our check against measurements. Against 4 measured apparent activation energies, of silanes with silica's OH and of water with Al–CH₃, with zero-point terms added, r²SCAN+rVV10 was off by 0.27 eV on average (31% of their mean size), and too low in 2. On the same structures the error was 0.26 eV (30%) in HSE06-D3(BJ), 0.28 eV (33%) in rev-vdW-DF2, 0.48 eV (56%) in RPBE. Of 5 differences over 0.3 eV between those cases, r²SCAN+rVV10 had the right sign in 3, and was off by 0.45 eV (55%) on average. One reference was measured in supercritical CO₂, and one is our slope through two measured rates. No barrier of a metal precursor, or on a nitride, was checked. As a rough test of energies, one molecule's ligand exchanges in r²SCAN+rVV10 released this share of a whole cycle's measured heat, which includes the film's condensation: 72% for Al₂O₃. These checks, and any counts of repeated searches, are from calculations in our DFT code, another code. On our DFT code's structures for 81 cases, VASP's barriers and energies differed from that code's by a mean 0.016 eV in r²SCAN+rVV10 (1.4% of their mean size), by 0.009 eV or less in HSE06-D3(BJ) and RPBE (under 1%), and by 0.031 eV in rev-vdW-DF2 (3%). In the 38 quickest of 64 cases that were repeated whole, r²SCAN+rVV10's values differed by a median 0.013 eV (1%). But three of those searches ended with another path or site, and had values up to fourfold, or 1.5 eV, apart. RPBE has no dispersion term, so can put a state that dispersion binds, as it does a large adsorbed molecule, far too high. The methods' agreement is therefore also counted without it. A value “on a cluster” is a hybrid's on the slab, corrected to the named method on a cluster that is cut from it, and so isn't independent of that hybrid's."], "members": [{"member": "AcOH", "note": "Its own record lists a doubt. In RPBE another of its products lies lower.", "r²SCAN+rVV10": 0.04, "HSE06-D3(BJ)": 0.13, "rev-vdW-DF2": 0.1, "RPBE": 0.72}, {"member": "HCOOH", "note": "Its own record lists a doubt. In RPBE another of its products lies lower.", "r²SCAN+rVV10": 0.32, "HSE06-D3(BJ)": 0.28, "rev-vdW-DF2": 0.3, "RPBE": 0.64}, {"member": "H₂S", "note": "Its own record lists a doubt.", "r²SCAN+rVV10": 0.56, "HSE06-D3(BJ)": 0.42, "rev-vdW-DF2": 0.48, "RPBE": 0.65}, {"member": "H₂Se", "note": "Its own record lists a doubt.", "r²SCAN+rVV10": 0.49, "HSE06-D3(BJ)": 0.31, "rev-vdW-DF2": 0.39, "RPBE": 0.57}, {"member": "MeNH₂", "note": "Its own record lists a doubt.", "r²SCAN+rVV10": 0.01, "HSE06-D3(BJ)": -0.11, "rev-vdW-DF2": -0.03, "RPBE": 0.42, "ωB97M-V on a cluster": -0.02}, {"member": "MeOH", "r²SCAN+rVV10": -0.23, "HSE06-D3(BJ)": -0.28, "rev-vdW-DF2": -0.25, "RPBE": 0.02, "ωB97M-V on a cluster": -0.23}, {"member": "Me₂NNH₂", "r²SCAN+rVV10": -0.2, "HSE06-D3(BJ)": -0.24, "rev-vdW-DF2": -0.18, "RPBE": 0.46, "ωB97M-V on a cluster": -0.22}, {"member": "glycol", "r²SCAN+rVV10": -0.59, "HSE06-D3(BJ)": -0.65, "rev-vdW-DF2": -0.58, "RPBE": -0.08}, {"member": "iPrOH", "r²SCAN+rVV10": -0.45, "HSE06-D3(BJ)": -0.51, "rev-vdW-DF2": -0.44, "RPBE": 0.11}, {"member": "tBuOH", "note": "Its own record lists a doubt.", "r²SCAN+rVV10": -0.48, "HSE06-D3(BJ)": -0.59, "rev-vdW-DF2": -0.51, "RPBE": 0.09, "ωB97M-V on a cluster": -0.53}], "agreement": {"margin": 0.03, "all methods but RPBE and ωB97M-V on a cluster": {"on_each_member's_sign": {"agree": 9, "disagree": 0, "too_close_to_tell": 1}, "on_each_pair's_order": {"agree": 41, "disagree": 0, "too_close_to_tell": 4}}, "all methods": {"on_each_member's_sign": {"agree": 5, "disagree": 4, "too_close_to_tell": 1}, "on_each_pair's_order": {"agree": 34, "disagree": 7, "too_close_to_tell": 4}}, "HSE06-D3(BJ) against r²SCAN+rVV10": {"on_each_member's_sign": {"agree": 9, "disagree": 0, "too_close_to_tell": 1}, "on_each_pair's_order": {"agree": 41, "disagree": 0, "too_close_to_tell": 4}, "mean_difference": -0.071, "mean_absolute_difference_as_percent_of_the_mean_size": 26.4, "mean_absolute_difference_in_changes_between_members_as_percent_of_their_mean_size": 16.9}, "rev-vdW-DF2 against r²SCAN+rVV10": {"on_each_member's_sign": {"agree": 9, "disagree": 0, "too_close_to_tell": 1}, "on_each_pair's_order": {"agree": 42, "disagree": 0, "too_close_to_tell": 3}, "mean_difference": -0.019, "mean_absolute_difference_as_percent_of_the_mean_size": 11.6, "mean_absolute_difference_in_changes_between_members_as_percent_of_their_mean_size": 11.4}, "RPBE against r²SCAN+rVV10": {"on_each_member's_sign": {"agree": 5, "disagree": 3, "too_close_to_tell": 2}, "on_each_pair's_order": {"agree": 34, "disagree": 7, "too_close_to_tell": 4}, "mean_difference": 0.413, "mean_absolute_difference_as_percent_of_the_mean_size": 122.6, "mean_absolute_difference_in_changes_between_members_as_percent_of_their_mean_size": 53.7}, "ωB97M-V on a cluster against r²SCAN+rVV10": {"on_each_member's_sign": {"agree": 3, "disagree": 0, "too_close_to_tell": 1}, "on_each_pair's_order": {"agree": 5, "disagree": 0, "too_close_to_tell": 1}, "mean_difference": -0.025, "mean_absolute_difference_as_percent_of_the_mean_size": 10.9, "mean_absolute_difference_in_changes_between_members_as_percent_of_their_mean_size": 10.7}}}]}